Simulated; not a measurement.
{"formula": "BaAl2Sb2O7", "space_group": "R32", "property": "effective masses", "method": {"name": "r²SCAN without spin–orbit coupling or phonons, as the bare bands' conductivity masses, averaged over each edge's carriers at 300 K", "program": "The DFT code and BoltzTraP2 26.3.1", "known_error": "In our tests against HSE06 with spin–orbit coupling, r²SCAN's mean masses were 8% off for the electrons of 12 semiconductors and 13% off for the holes of nine, which were mostly too light."}, "notes": ["A carrier's mass is the harmonic mean over directions.", "The distance to the next band is the least at one k-point, among the states within 0.1 eV of the edge.", "Coordinates of k are in the reciprocal axes of the conventional cell.", "The remaining notes are on the crystal's structure and ground state.", "The gap in r²SCAN is typically 20 to 30% too narrow, by our tests."], "structure": {"cell": {"a": 5.46, "c": 24.023}, "sites": [["Ba", "3a", 0, 0, 0], ["Al", "6c", 0, 0, 0.4286], ["Sb", "6c", 0, 0, 0.2205], ["O", "3b", 0, 0, 0.5], ["O", "18f", -0.0001, 0.5901, 0.0691]], "relaxed_in": "r²SCAN", "starting_structure": "a calculated one from the Materials Project"}, "values": {"electron_mass_mₑ": 0.89, "electron_masses_by_direction_mₑ": {"in the ab plane": 0.6, "along c": 26}, "electron_density_of_states_mass_mₑ": 3.4, "effective_density_of_conduction_states_at_300_K_per_cm3": 1.6e+20, "conduction_bottom_at": "near k = (0.34, 0.34, 0)", "distance_to_the_next_conduction_band_eV": 1.21, "hole_mass_mₑ": 2.3, "hole_masses_by_direction_mₑ": {"in the ab plane": 4.4, "along c": 1.2}, "hole_density_of_states_mass_mₑ": 2.4, "effective_density_of_valence_states_at_300_K_per_cm3": 9.2e+19, "valence_top_at": "Γ", "distance_to_the_next_valence_band_eV": 0.62}, "ground_state": {"method": "r²SCAN", "program": "dft", "energy_above_hull_meV_per_atom": 1, "magnetic_order": "none"}, "run_times": {"this_property": ["r²SCAN single point with band energies (12 atoms, 49 k-points, bands at 35 k-points): 7 s on 4 vCPUs (AMD EPYC).", "r²SCAN single point with band energies, 4 runs (12 atoms, 49 k-points): from 11 s (bands at 252 k-points) to 23 s (bands at 202 k-points) on 16 vCPUs (AMD EPYC), summing to 60 s.", "BoltzTraP2, band interpolation and Boltzmann transport (12 atoms, 3 bands, 449 irreducible k-points): 3 s on 4 vCPUs (AMD EPYC).", "Together these used 17 vCPU-minutes."]}}